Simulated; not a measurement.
{"formula": "BaTaF7", "space_group": "Pa-3", "property": "phonon spectrum", "method": {"name": "harmonic phonons by finite displacements in r²SCAN", "program": "The DFT code for the forces and phonopy 4.13 for the interpolation, with our own scripts for the force constants and sums", "known_error": "In our tests of r²SCAN on insulators without moments, the highest optical frequency at Γ, without any longitudinal shift, was typically 1.3% from the measured one (91 crystals) and the entropy at 298 K 1.2% (62), with nine in ten within about 6 and 4%, but one soft polar mode was 30% too low."}, "notes": ["The force constants are from frozen waves at 4 distinct wavevectors, on a superlattice that is at least 19 Å across.", "The LO–TO splitting is from Born charges and ε∞ found by perturbation theory with r²SCAN.", "The optical frequencies at Γ are without the shift of the longitudinal modes.", "The sums over the modes are given whether or not the crystal survives to each temperature, and leave out anharmonicity and thermal expansion.", "An instability between the calculated wavevectors could be missed, as could a weak one to a uniform strain.", "The Debye temperature is that of a Debye spectrum with the same mean frequency, and can lie far from the usual one, which rests on the sound waves.", "The dispersion's lines are in the reciprocal axes of the conventional cell, and run from Γ up to the wave that doubles the primitive cell. A point with * is interpolated, which is least sure for the lowest branches, and can make a real mode imaginary. At ζ = 0 the longitudinal modes have their shift for that direction. Only the lowest and the highest modes are listed, and … stands for the rest.", "The values leave out spin–orbit coupling.", "The remaining notes are on the crystal's structure and ground state.", "The gap of a halide in r²SCAN is typically 25 to 35% too narrow, by our tests."], "caution": "The crystal's structure or ground state is in some doubt; see the notes after the results.", "values": {"has_imaginary_modes": false, "highest_frequency_cm-1": 651, "optical_frequencies_at_gamma_cm-1": [42, 42, 42, 47, 47, 54, 54, 62, 62, 62, 63, 63, 63, 66, 68, 69, 69, 69, 72, 76, 76, 76, 80, 80, 82, 82, 82, 86, 86, 86, 87, 87, 87, 89, 89, 89, 104, 104, 107, 108, 108, 108, 110, 110, 110, 111, 111, 113, 113, 113, 124, 124, 124, 127, 127, 127, 128, 130, 130, 130, 132, 136, 136, 139, 139, 139, 143, 143, 143, 150, 150, 151, 151, 151, 155, 155, 157, 157, 157, 163, 163, 163, 167, 167, 167, 250, 254, 254, 254, 258, 258, 258, 262, 262, 262, 265, 265, 272, 275, 275, 275, 280, 280, 280, 284, 284, 290, 290, 290, 291, 294, 294, 294, 303, 303, 303, 307, 307, 308, 308, 308, 310, 310, 312, 312, 312, 316, 316, 316, 317, 329, 329, 329, 331, 331, 331, 334, 339, 349, 349, 349, 359, 359, 360, 360, 360, 368, 368, 368, 380, 380, 380, 380, 380, 381, 381, 381, 437, 437, 437, 440, 440, 442, 442, 442, 442, 442, 442, 443, 443, 451, 451, 451, 452, 468, 472, 472, 472, 475, 475, 475, 519, 519, 519, 522, 527, 527, 527, 537, 541, 541, 541, 547, 547, 556, 556, 556, 567, 567, 567, 569, 569, 611, 611, 611, 643, 646, 646, 646, 648, 649, 649, 649], "highest_longitudinal_frequency_at_gamma_cm-1": 651, "frequencies_at_zone_boundary_cm-1": {"X": [35, 35, 36, 36, 51, 51, 53, 53, 57, 57, 57, 57, 61, 61, 66, 66, 66, 66, 70, 70, 71, 71, 73, 73, 76, 76, 78, 78, 80, 80, 81, 81, 84, 84, 91, 91, 94, 94, 98, 98, 101, 101, 104, 104, 108, 108, 111, 111, 116, 116, 118, 118, 120, 120, 124, 124, 126, 126, 128, 128, 131, 131, 135, 135, 136, 136, 139, 139, 140, 140, 148, 148, 150, 150, 150, 150, 152, 152, 155, 155, 159, 159, 160, 160, 161, 161, 167, 167, 251, 251, 255, 255, 257, 257, 264, 264, 266, 266, 268, 268, 272, 272, 276, 276, 279, 279, 286, 286, 287, 287, 292, 292, 298, 298, 298, 298, 301, 301, 302, 302, 305, 305, 306, 306, 309, 309, 313, 313, 315, 315, 319, 319, 325, 325, 328, 328, 330, 330, 336, 336, 344, 344, 346, 346, 359, 359, 364, 364, 364, 364, 372, 372, 374, 374, 380, 380, 380, 380, 382, 382, 438, 438, 439, 439, 441, 441, 442, 442, 442, 442, 443, 443, 451, 451, 452, 452, 462, 462, 466, 466, 473, 473, 478, 478, 521, 521, 523, 523, 528, 528, 532, 532, 544, 544, 549, 549, 552, 552, 560, 560, 564, 564, 586, 586, 599, 599, 609, 609, 645, 645, 646, 646, 647, 647, 650, 650], "M": [39, 39, 39, 39, 46, 46, 46, 46, 62, 62, 62, 62, 64, 64, 64, 64, 70, 70, 70, 70, 71, 71, 71, 71, 78, 78, 78, 78, 81, 81, 81, 81, 90, 90, 90, 90, 97, 97, 97, 97, 102, 102, 102, 102, 110, 110, 110, 110, 119, 119, 119, 119, 123, 123, 123, 123, 125, 125, 125, 125, 132, 132, 132, 132, 134, 134, 134, 134, 142, 142, 142, 142, 149, 149, 149, 149, 153, 153, 153, 153, 160, 160, 160, 160, 163, 163, 163, 163, 254, 254, 254, 254, 262, 262, 262, 262, 268, 268, 268, 268, 277, 277, 277, 277, 281, 281, 281, 281, 291, 291, 291, 291, 299, 299, 299, 299, 302, 302, 302, 302, 304, 304, 304, 304, 311, 311, 311, 311, 316, 316, 316, 316, 324, 324, 324, 324, 333, 333, 333, 333, 345, 345, 345, 345, 364, 364, 364, 364, 370, 370, 370, 370, 374, 374, 374, 374, 380, 380, 380, 380, 438, 438, 438, 438, 441, 441, 441, 441, 443, 443, 443, 443, 451, 451, 451, 451, 464, 464, 464, 464, 474, 474, 474, 474, 522, 522, 522, 522, 531, 531, 531, 531, 546, 546, 546, 546, 561, 561, 561, 561, 576, 576, 576, 576, 599, 599, 599, 599, 645, 645, 645, 645, 648, 648, 648, 648], "R": [47, 47, 47, 47, 48, 48, 48, 48, 56, 56, 56, 56, 56, 56, 56, 56, 76, 76, 76, 76, 79, 79, 79, 79, 80, 80, 80, 80, 85, 85, 85, 85, 92, 92, 92, 92, 94, 94, 94, 94, 94, 94, 94, 94, 111, 111, 111, 111, 125, 125, 125, 125, 125, 125, 125, 125, 127, 127, 127, 127, 127, 127, 127, 127, 130, 130, 130, 130, 138, 138, 138, 138, 147, 147, 147, 147, 157, 157, 157, 157, 160, 160, 160, 160, 161, 161, 161, 161, 256, 256, 256, 256, 260, 260, 260, 260, 270, 270, 270, 270, 280, 280, 280, 280, 280, 280, 280, 280, 289, 289, 289, 289, 300, 300, 300, 300, 301, 301, 301, 301, 307, 307, 307, 307, 308, 308, 308, 308, 318, 318, 318, 318, 320, 320, 320, 320, 336, 336, 336, 336, 344, 344, 344, 344, 369, 369, 369, 369, 370, 370, 370, 370, 372, 372, 372, 372, 378, 378, 378, 378, 437, 437, 437, 437, 442, 442, 442, 442, 444, 444, 444, 444, 452, 452, 452, 452, 469, 469, 469, 469, 469, 469, 469, 469, 528, 528, 528, 528, 529, 529, 529, 529, 549, 549, 549, 549, 560, 560, 560, 560, 578, 578, 578, 578, 594, 594, 594, 594, 646, 646, 646, 646, 646, 646, 646, 646]}, "dispersion_cm-1": {"(ζ, 0, 0)": {"ζ = 0": [0, 0, 0, 42, 42, 42, 47, 47, 54, 54, 62, 62, 62, 63, 63, 63, 66, 68, 69, 69, 72, 75, 77, 77, 79, "…", 643, 646, 646, 648, 649, 649, 649, 651], "ζ = 1/4*": [19, 19, 29, 43, 46, 47, 49, 49, 51, 57, 59, 60, 60, 64, 65, "…", 647, 648, 648, 649, 651], "ζ = 1/2": [35, 35, 36, 36, 51, 51, 53, 53, 57, 57, 57, 57, 61, 61, 66, 66, 66, 66, 70, 70, 71, 71, 73, 73, 76, 76, 78, 78, 80, 80, "…", 609, 609, 645, 645, 646, 646, 647, 647, 650, 650]}, "(ζ, ζ, 0)": {"ζ = 0": [0, 0, 0, 42, 42, 42, 47, 47, 54, 54, 62, 62, 62, 63, 63, 63, 66, 68, 69, 69, 72, 75, 77, 77, 79, "…", 643, 646, 646, 648, 649, 649, 649, 651], "ζ = 1/4*": [20, 26, 42, 45, 47, 49, 49, 51, 52, 55, 55, 59, 62, 64, 65, "…", 647, 647, 648, 648, 650], "ζ = 1/2": [39, 39, 39, 39, 46, 46, 46, 46, 62, 62, 62, 62, 64, 64, 64, 64, 70, 70, 70, 70, 71, 71, 71, 71, 78, 78, 78, 78, 81, 81, 81, 81, 90, 90, 90, 90, 97, 97, 97, 97, 102, 102, 102, 102, 111, 111, 111, 111, 119, 119, 119, 119, 123, 123, 123, 123, 125, 125, 125, 125, "…", 561, 561, 561, 561, 576, 576, 576, 576, 599, 599, 599, 599, 645, 645, 645, 645, 648, 648, 648, 648]}, "(ζ, ζ, ζ)": {"ζ = 0": [0, 0, 0, 42, 42, 42, 47, 47, 54, 54, 62, 62, 62, 63, 63, 63, 66, 68, 69, 69, 72, 75, 77, 77, 79, "…", 643, 646, 646, 648, 649, 649, 649, 651], "ζ = 1/4*": [27, 27, 46, 46, 49, 50, 51, 51, 54, 54, 54, 58, 62, 62, 64, 66, 66, 69, 70, 70, 72, 75, 75, "…", 644, 646, 646, 646, 648, 648, 648, 649], "ζ = 1/2": [47, 47, 47, 47, 48, 48, 48, 48, 56, 56, 56, 56, 56, 56, 56, 56, 75, 75, 75, 75, 79, 79, 79, 79, 80, 80, 80, 80, 85, 85, 85, 85, 92, 92, 92, 92, 94, 94, 94, 94, 95, 95, 95, 95, 111, 111, 111, 111, 125, 125, 125, 125, 125, 125, 125, 125, 127, 127, 127, 127, "…", 560, 560, 560, 560, 578, 578, 578, 578, 594, 594, 594, 594, 646, 646, 646, 646, 646, 646, 646, 646]}}, "density_of_states": {"bin_width_cm-1": 40, "percent_of_modes": [1, 12, 11, 15, 2, 0, 8, 12, 6, 7, 2, 9, 0, 6, 3, 1, 4]}, "mean_frequency_cm-1": 283, "mean_frequency_by_element_cm-1": {"Ba": 92, "Ta": 195, "F": 323}, "debye_temperature_of_the_mean_frequency_K": 544, "widest_gap_cm-1": 83, "branch_groups": [{"branches": 88, "range_cm-1": [0, 167], "kinetic_energy_percent": {"F": 56, "Ba": 27, "Ta": 17}}, {"branches": 56, "range_cm-1": [250, 349], "kinetic_energy_percent": {"F": 90}}, {"branches": 16, "range_cm-1": [359, 384], "kinetic_energy_percent": {"F": 99}}, {"branches": 12, "range_cm-1": [437, 444], "kinetic_energy_percent": {"F": 98}}, {"branches": 12, "range_cm-1": [450, 478], "kinetic_energy_percent": {"F": 97}}, {"branches": 20, "range_cm-1": [519, 586], "kinetic_energy_percent": {"F": 88, "Ta": 12}}, {"branches": 4, "range_cm-1": [594, 611], "kinetic_energy_percent": {"F": 86, "Ta": 14}}, {"branches": 8, "range_cm-1": [643, 651], "kinetic_energy_percent": {"F": 99}}], "zero_point_energy_meV_per_atom": 52.7, "vibrational_free_energy_meV_per_atom": {"50 K": 52, "100 K": 49, "200 K": 35, "298 K": 13, "600 K": -94, "1000 K": -293}, "vibrational_entropy_J_per_K_mol_atoms": {"50 K": 3.0, "100 K": 8.4, "200 K": 18.0, "298 K": 25.7, "600 K": 41.4, "1000 K": 53.7}, "isochoric_heat_capacity_J_per_K_mol_atoms": {"50 K": 5.3, "100 K": 10.5, "200 K": 17.4, "298 K": 20.7, "600 K": 23.7, "1000 K": 24.5}, "isochoric_specific_heat_at_298_K_J_per_g_K": 0.413, "mean_on_site_force_constant_N_per_m": {"Ba": 84, "Ta": 725, "F": 147}, "rms_displacement_along_one_axis_at_298_K_Å": {"Ba": 0.103, "Ta": 0.084, "F": 0.124}, "rms_displacement_along_one_axis_at_0_K_Å": {"Ba": 0.04, "Ta": 0.031, "F": 0.064}}, "structure": {"cell": {"a": 9.908}, "sites": [["Ba", "4a", 0, 0, 0], ["Ba", "4b", 0.5, 0.5, 0.5], ["Ta", "8c", 0.2234, 0.2234, 0.2234], ["F", "8c", 0.3358, 0.3358, 0.3358], ["F", "24d", 0.0529, 0.1178, 0.2561], ["F", "24d", 0.1008, 0.1348, 0.7747]], "relaxed_in": "r²SCAN", "starting_structure": "a calculated one from the Materials Project"}, "ground_state": {"method": "r²SCAN", "program": "dft", "energy_above_hull_meV_per_atom": 0, "magnetic_order": "none"}, "notes_on_the_results": {"notes": ["The zone's boundary is listed only where a wave doubles the cell. The softest mode there has 40% of its kinetic energy on Ta, 35% on F and 25% on Ba, and moves the atoms mostly across the wavevector. F moves furthest.", "The remaining notes are on the crystal's structure and ground state.", "Learned potentials relaxed some other structures of this formula and put them higher, and DFT didn't calculate them, so one may still be lower."]}, "run_times": {"this_property": ["r²SCAN single point, 84 runs: from 16 s (72 atoms, 16 k-points) to 97 s (144 atoms, 8 k-points) on 16 vCPUs, summing to 71 min.", "r²SCAN DFPT permittivity and Born charges with their ground state (72 atoms, 3×3×3 k-mesh, further k-points of its own for the field's response): 47 s on 16 vCPUs (AMD EPYC).", "phonopy, phonon spectrum and thermal properties from given force constants (72 atoms): 24 s on 4 vCPUs (Intel Xeon).", "phonopy, phonon density of states from given force constants (72 atoms): 3 s on 4 vCPUs (Intel Xeon).", "phonopy, phonon dispersion from given force constants (72 atoms): 6 s on 4 vCPUs (Intel Xeon).", "Together these used 19 vCPU-hours."]}}